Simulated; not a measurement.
{"material": "Sn(100) on Ga₂O₃(11−20) (corundum structure)", "family": "metal films on oxides and halides", "design": {"metal": "Sn(100)", "substrate": "alpha-Ga2O3(11-20)"}, "interface": "Sn(100) on Ga₂O₃(11−20) (corundum structure)", "metal_structure": "β-tin", "model": "A clean film on a clean face, at 0 K. It is strained to a common cell with at least six of its atoms to a layer, and never to a smaller one or a multiple of that, even where the two lattices match, so it usually meets the face at many different sites. The work of adhesion is the work to part them, or twice the metal's surface energy if that is less. The contact angle follows from it by the Young–Dupré equation.", "method": "r²SCAN+rVV10 with PAW at 450 eV, in the DFT code. The learned potential PET-MAD searched for the face's reconstruction and the film's placing, and DFT relaxed the lowest that it found, with the ceramic's lower half held and the film's outer layers rigid. There is no dipole correction. Each material's crystal and surface energy, and an insulator's band edges, were calculated once beforehand, and aren't among this design's timed runs.", "check_against_measurements": {"summary": "The work of adhesion was compared with published wetting, mostly read at second hand (Harding 1970, Ogino 1973, Li 1992, Gladkikh 2015, and others). Nearly all is of liquid drops, whose works were divided by 0.78, the median ratio of the liquids' measured tensions to the calculated surface energies. On 46 pairs, changes were 0.73 J/m² off, against 0.84 for predicting none, but changes of substrate alone were no better than predicting none, and Fe, Co and Ni on silica came out about 1 J/m² too low. So the least change is supported only for a change of metal. A single contact angle, fitted to all pairs, does better, at 0.60. Pairs that reacted in the laboratory were left out, though some are allowed here, such as Ti on MgO. The angle was not scored, and the height and the barrier are unchecked. Three pairs that were found later, on Y₂O₃ and BaTiO₃, were missed by 0.4 to 0.6 J/m², and leave those figures nearly as they are. Only 16 of the listed crystals were compared, so the rest are unchecked, as are films of Sb, Bi and compounds.", "properties": {"work of adhesion": {"bar": "missed, with an error in a change of 0.73 J/m² where at most 0.45 was allowed, and 73% of signs right where 80% were needed", "least_change_taken_as_resolved": "0.8 J/m²"}}, "failed": {"a work of adhesion's change between two substrates": "an error in a change of 0.68 J/m², against a bar of 0.45 and 0.60 for predicting no change"}}, "warnings": ["A barrier below about 1 eV may be no barrier at all, since r²SCAN's Fermi level stops near its own conduction edge, which lies up to 0.8 eV below HSE06's."], "caution": "Some of these results are doubtful; see the notes after them.", "work_of_adhesion_J_per_m2": 0.64, "work_to_part_J_per_m2": 0.64, "work_to_part_before_sides_relax_J_per_m2": 1.27, "work_to_part_by_PET_MAD_J_per_m2": 0.41, "given_back_as_sides_relax_J_per_m2": {"film": 0.15, "ceramic": 0.48}, "contact_angle_degrees": 86, "metal_surface_energy_J_per_m2": 0.59, "ceramic_surface_energy_mean_of_both_faces_J_per_m2": 1.89, "first_layer_above_highest_ceramic_atom_angstrom": 2.16, "first_layer_to_nearest_ceramic_atom": {"Sn–O": {"least_angstrom": 2.21, "mean_angstrom": 2.83, "film_atoms": 12, "film_atoms_near_the_least": 4, "near_means_within_angstrom": 0.35}, "Sn–Ga": {"least_angstrom": 2.72, "mean_angstrom": 3.41, "film_atoms": 12, "film_atoms_near_the_least": 2, "near_means_within_angstrom": 0.35}}, "in_the_top_angstrom_of_a_cell_of_the_bare_face": "3 O and 4 Ga", "area_angstrom2": 115.5, "film_principal_strains": [0.063, -0.0219], "angle_as_laid_between_film_shortest_in_plane_bond_and_face_shortest_repeat_degrees": 22.0, "k_mesh": [3, 2, 1], "electron_barrier_with_HSE06_edges_eV": 0.53, "ceramic_HSE06_gap_on_its_mesh_eV": 4.76, "barrier_range_over_the_middle_atoms_eV": 0.74, "barrier_definition": "The bulk's HSE06 conduction edge, lined up on the electrostatic potential at the slab's middle atoms, less the slab's r²SCAN+rVV10 Fermi level. The range is the span of those atoms' line-ups. That span is between single sites of a thin, relaxed slab, and isn't the mean's error. In 173 test designs the innermost atoms alone moved the mean by at most about 0.25 eV.", "bulk_HSE06_and_r2SCAN_edges_seconds_on_16_CPUs": 32, "structure_relaxed_by_PET_MAD": {"cell_angstrom": [[-7.752, -5.29, 0.0], [6.326, -10.579, 0.0], [0.0, 0.0, 31.568]], "elements": ["O", "O", "O", "O", "O", "O", "O", "O", "O", "Ga", "Ga", "Ga", "Ga", "Ga", "Ga", "Ga", "Ga", "Ga", "Ga", "Ga", "Ga", "O", "O", "O", "O", "O", "O", "O", "O", "O", "O", "O", "O", "O", "O", "O", "O", "O", "O", "Ga", "Ga", "Ga", "Ga", "Ga", "Ga", "Ga", "Ga", "Ga", "Ga", "Ga", "Ga", "O", "O", "O", "O", "O", "O", "O", "O", "O", "O", "O", "O", "O", "O", "O", "O", "O", "O", "Ga", "Ga", "Ga", "Ga", "Ga", "Ga", "Ga", "Ga", "Ga", "Ga", "Ga", "Ga", "O", "O", "O", "O", "O", "O", "O", "O", "O", "O", "O", "O", "O", "O", "O", "O", "O", "O", "Ga", "Ga", "Ga", "Ga", "Ga", "Ga", "Ga", "Ga", "Ga", "Ga", "Ga", "Ga", "O", "O", "O", "O", "O", "O", "O", "O", "O", "Sn", "Sn", "Sn", "Sn", "Sn", "Sn", "Sn", "Sn", "Sn", "Sn", "Sn", "Sn", "Sn", "Sn", "Sn", "Sn", "Sn", "Sn", "Sn", "Sn", "Sn", "Sn", "Sn", "Sn", "Sn", "Sn", "Sn", "Sn", "Sn", "Sn", "Sn", "Sn", "Sn", "Sn", "Sn", "Sn", "Sn", "Sn", "Sn", "Sn", "Sn", "Sn", "Sn", "Sn", "Sn", "Sn", "Sn", "Sn"], "positions_angstrom": [[-3.637, -10.457, 5.504], [-3.161, -5.167, 5.504], [3.64, -10.457, 5.504], [-5.114, -7.927, 5.604], [1.688, -13.217, 5.604], [2.163, -7.927, 5.604], [0.003, -1.722, 5.5], [-0.948, -12.301, 5.5], [-0.472, -7.012, 5.5], [-3.62, -8.813, 6.456], [-3.145, -3.524, 6.456], [3.656, -8.813, 6.456], [-1.587, -5.908, 6.34], [5.214, -11.198, 6.34], [-2.063, -11.198, 6.34], [-4.668, -6.184, 6.15], [2.133, -11.474, 6.15], [2.609, -6.184, 6.15], [0.796, -3.13, 6.355], [-0.155, -13.71, 6.355], [0.32, -8.42, 6.355], [-3.348, -7.06, 7.215], [3.453, -12.349, 7.215], [3.929, -7.06, 7.215], [-1.613, -9.216, 6.819], [-1.137, -3.926, 6.819], [-2.088, -14.505, 6.819], [1.485, -4.971, 6.999], [-5.792, -4.971, 6.999], [1.01, -10.26, 6.999], [1.454, -2.584, 8.026], [0.503, -13.163, 8.026], [0.979, -7.873, 8.026], [-1.228, -6.059, 8.222], [-0.752, -0.769, 8.222], [-1.704, -11.348, 8.222], [-3.837, -9.68, 8.183], [-3.361, -4.391, 8.183], [3.44, -9.68, 8.183], [-6.791, -6.37, 8.942], [0.01, -11.66, 8.942], [0.486, -6.37, 8.942], [2.167, -4.12, 8.854], [-5.109, -4.12, 8.854], [1.692, -9.41, 8.854], [-1.889, -9.426, 8.789], [-1.414, -4.136, 8.789], [5.388, -9.426, 8.789], [-3.128, -6.384, 8.963], [3.673, -11.674, 8.963], [-3.604, -11.674, 8.963], [-4.901, -6.093, 9.644], [1.901, -11.382, 9.644], [2.376, -6.093, 9.644], [0.311, -4.486, 9.644], [-0.64, -15.066, 9.644], [-0.165, -9.776, 9.644], [-2.533, -7.934, 9.865], [-2.057, -2.645, 9.865], [4.744, -7.934, 9.865], [-2.774, -10.596, 10.485], [-2.263, -5.311, 10.461], [4.536, -10.608, 10.463], [-5.161, -8.704, 10.718], [-4.671, -3.406, 10.686], [2.104, -8.738, 10.734], [0.558, -1.843, 10.742], [-0.382, -12.363, 10.741], [0.094, -7.157, 10.732], [-3.39, -9.042, 11.374], [-2.904, -3.758, 11.3], [3.906, -9.049, 11.294], [-1.643, -6.813, 11.456], [-1.189, -1.521, 11.478], [-2.143, -12.092, 11.456], [-5.331, -6.772, 11.403], [1.452, -12.016, 11.481], [1.918, -6.768, 11.404], [0.724, -3.747, 11.341], [-0.181, -14.294, 11.365], [0.25, -9.102, 11.396], [-3.59, -7.02, 12.13], [3.209, -12.273, 12.172], [3.648, -7.008, 12.15], [-1.485, -8.758, 12.084], [-0.999, -3.434, 12.086], [-1.932, -14.007, 12.059], [1.213, -5.239, 12.288], [-6.045, -5.252, 12.279], [0.774, -10.522, 12.52], [-6.026, -7.63, 13.404], [0.7, -13.044, 13.164], [1.219, -7.642, 13.358], [-1.333, -6.544, 13.416], [-0.891, -1.29, 13.501], [-1.908, -11.846, 13.441], [-3.613, -9.577, 13.247], [-3.098, -4.364, 13.128], [3.72, -9.621, 13.104], [-6.707, -5.893, 13.903], [-0.148, -11.31, 14.076], [0.529, -5.864, 13.91], [-4.974, -8.737, 14.495], [-4.48, -3.494, 14.165], [2.402, -8.74, 14.187], [-1.882, -8.468, 13.903], [-1.442, -3.271, 13.909], [-2.333, -13.818, 13.881], [-3.423, -6.116, 13.81], [3.528, -11.386, 13.867], [-3.924, -11.361, 13.81], [-4.926, -5.254, 14.715], [2.33, -10.392, 15.04], [2.306, -5.337, 14.73], [-0.363, -4.417, 14.847], [-1.266, -15.009, 14.798], [-0.775, -9.567, 14.848], [-3.298, -7.652, 14.886], [-2.949, -2.472, 14.828], [3.938, -7.726, 14.856], [-5.395, -15.675, 17.233], [-1.696, -20.282, 17.036], [-3.457, -13.15, 17.339], [0.674, -18.478, 17.223], [-7.725, -17.568, 16.773], [-3.943, -22.304, 17.614], [-3.137, -17.632, 17.538], [-6.596, -12.466, 17.429], [-1.232, -15.251, 16.986], [-3.75, -10.18, 17.589], [-5.964, -19.948, 17.557], [-8.641, -14.674, 17.0], [-4.736, -18.559, 20.154], [-7.887, -13.261, 20.148], [-2.107, -16.765, 20.214], [-5.318, -11.497, 20.174], [0.39, -15.072, 20.225], [-2.595, -9.739, 20.274], [-6.042, -15.75, 20.391], [-2.773, -20.936, 20.269], [-3.387, -13.951, 20.342], [-0.216, -19.194, 20.078], [-8.534, -17.509, 19.91], [-5.401, -22.796, 20.312], [-5.055, -15.093, 23.135], [-1.892, -20.382, 23.135], [-2.47, -13.33, 23.135], [0.692, -18.619, 23.135], [-7.639, -16.856, 23.135], [-4.476, -22.146, 23.135], [-2.827, -17.297, 23.135], [-5.99, -12.007, 23.135], [-0.243, -15.534, 23.135], [-3.406, -10.244, 23.135], [-5.411, -19.06, 23.135], [-8.574, -13.77, 23.135], [-4.765, -18.619, 26.068], [-7.928, -13.33, 26.068], [-2.181, -16.856, 26.068], [-5.344, -11.566, 26.068], [0.403, -15.093, 26.068], [-2.76, -9.803, 26.068], [-5.7, -15.534, 26.068], [-2.538, -20.823, 26.068], [-3.116, -13.77, 26.068], [0.046, -19.06, 26.068], [-8.285, -17.297, 26.068], [-5.122, -22.586, 26.068]]}, "structure_relaxed_by_DFT": {"cell_angstrom": [[-7.752, -5.29, 0.0], [6.326, -10.579, 0.0], [0.0, 0.0, 31.568]], "elements": ["O", "O", "O", "O", "O", "O", "O", "O", "O", "Ga", "Ga", "Ga", "Ga", "Ga", "Ga", "Ga", "Ga", "Ga", "Ga", "Ga", "Ga", "O", "O", "O", "O", "O", "O", "O", "O", "O", "O", "O", "O", "O", "O", "O", "O", "O", "O", "Ga", "Ga", "Ga", "Ga", "Ga", "Ga", "Ga", "Ga", "Ga", "Ga", "Ga", "Ga", "O", "O", "O", "O", "O", "O", "O", "O", "O", "O", "O", "O", "O", "O", "O", "O", "O", "O", "Ga", "Ga", "Ga", "Ga", "Ga", "Ga", "Ga", "Ga", "Ga", "Ga", "Ga", "Ga", "O", "O", "O", "O", "O", "O", "O", "O", "O", "O", "O", "O", "O", "O", "O", "O", "O", "O", "Ga", "Ga", "Ga", "Ga", "Ga", "Ga", "Ga", "Ga", "Ga", "Ga", "Ga", "Ga", "O", "O", "O", "O", "O", "O", "O", "O", "O", "Sn", "Sn", "Sn", "Sn", "Sn", "Sn", "Sn", "Sn", "Sn", "Sn", "Sn", "Sn", "Sn", "Sn", "Sn", "Sn", "Sn", "Sn", "Sn", "Sn", "Sn", "Sn", "Sn", "Sn", "Sn", "Sn", "Sn", "Sn", "Sn", "Sn", "Sn", "Sn", "Sn", "Sn", "Sn", "Sn", "Sn", "Sn", "Sn", "Sn", "Sn", "Sn", "Sn", "Sn", "Sn", "Sn", "Sn", "Sn"], "positions_angstrom": [[-3.637, -10.457, 5.504], [-3.161, -5.167, 5.504], [3.64, -10.457, 5.504], [-5.114, -7.927, 5.604], [1.688, -13.217, 5.604], [2.163, -7.927, 5.604], [0.003, -1.722, 5.5], [-0.948, -12.301, 5.5], [-0.472, -7.012, 5.5], [-3.62, -8.813, 6.456], [-3.145, -3.524, 6.456], [3.656, -8.813, 6.456], [-1.587, -5.908, 6.34], [5.214, -11.198, 6.34], [-2.063, -11.198, 6.34], [-4.668, -6.184, 6.15], [2.133, -11.474, 6.15], [2.609, -6.184, 6.15], [0.796, -3.13, 6.355], [-0.155, -13.71, 6.355], [0.32, -8.42, 6.355], [-3.348, -7.06, 7.215], [3.453, -12.349, 7.215], [3.929, -7.06, 7.215], [-1.613, -9.216, 6.819], [-1.137, -3.926, 6.819], [-2.088, -14.505, 6.819], [1.485, -4.971, 6.999], [-5.792, -4.971, 6.999], [1.01, -10.26, 6.999], [1.454, -2.584, 8.026], [0.503, -13.163, 8.026], [0.979, -7.873, 8.026], [-1.228, -6.059, 8.222], [-0.752, -0.769, 8.222], [-1.704, -11.348, 8.222], [-3.837, -9.68, 8.183], [-3.361, -4.391, 8.183], [3.44, -9.68, 8.183], [-6.791, -6.37, 8.942], [0.01, -11.66, 8.942], [0.486, -6.37, 8.942], [2.167, -4.12, 8.854], [-5.109, -4.12, 8.854], [1.692, -9.41, 8.854], [-1.889, -9.426, 8.789], [-1.414, -4.136, 8.789], [5.388, -9.426, 8.789], [-3.128, -6.384, 8.963], [3.673, -11.674, 8.963], [-3.604, -11.674, 8.963], [-4.901, -6.093, 9.644], [1.901, -11.382, 9.644], [2.376, -6.093, 9.644], [0.311, -4.486, 9.644], [-0.64, -15.066, 9.644], [-0.165, -9.776, 9.644], [-2.533, -7.934, 9.865], [-2.057, -2.645, 9.865], [4.744, -7.934, 9.865], [-2.77, -10.583, 10.451], [-2.266, -5.305, 10.427], [4.542, -10.6, 10.428], [-5.153, -8.717, 10.682], [-4.658, -3.426, 10.619], [2.111, -8.744, 10.687], [0.536, -1.865, 10.683], [-0.388, -12.359, 10.698], [0.089, -7.168, 10.684], [-3.393, -9.046, 11.386], [-2.915, -3.752, 11.291], [3.917, -9.038, 11.283], [-1.628, -6.81, 11.43], [-1.186, -1.516, 11.47], [-2.123, -12.07, 11.464], [-5.35, -6.805, 11.403], [1.437, -12.029, 11.494], [1.913, -6.785, 11.409], [0.726, -3.729, 11.364], [-0.155, -14.276, 11.409], [0.274, -9.088, 11.436], [-3.585, -7.021, 12.087], [3.209, -12.278, 12.129], [3.662, -6.978, 12.094], [-1.494, -8.766, 12.061], [-1.016, -3.439, 12.059], [-1.939, -13.978, 12.054], [1.178, -5.258, 12.236], [-6.102, -5.296, 12.213], [0.755, -10.547, 12.514], [-6.064, -7.683, 13.228], [0.706, -13.184, 12.977], [1.219, -7.724, 13.201], [-1.306, -6.534, 13.34], [-0.898, -1.297, 13.455], [-1.894, -11.776, 13.395], [-3.643, -9.545, 13.259], [-3.116, -4.365, 13.1], [3.686, -9.641, 13.031], [-6.748, -5.908, 13.848], [-0.191, -11.184, 14.111], [0.508, -5.898, 13.86], [-5.099, -8.77, 14.479], [-4.53, -3.498, 14.156], [2.449, -8.71, 14.156], [-1.906, -8.428, 13.881], [-1.468, -3.314, 13.885], [-2.303, -13.82, 13.895], [-3.447, -6.104, 13.753], [3.541, -11.373, 13.841], [-3.898, -11.364, 13.781], [-4.967, -5.294, 14.609], [2.44, -10.341, 15.045], [2.255, -5.435, 14.616], [-0.383, -4.453, 14.808], [-1.258, -15.034, 14.771], [-0.785, -9.468, 14.835], [-3.266, -7.572, 14.862], [-2.966, -2.472, 14.759], [3.968, -7.717, 14.764], [-5.241, -15.51, 17.248], [-1.808, -20.487, 17.043], [-2.423, -13.164, 17.597], [0.625, -18.6, 17.029], [-7.509, -17.449, 16.617], [-4.293, -22.604, 17.33], [-3.331, -17.847, 17.405], [-6.482, -12.575, 17.257], [-1.079, -15.796, 17.023], [-3.845, -10.498, 17.473], [-5.932, -19.946, 17.384], [-8.776, -14.626, 17.031], [-4.67, -18.656, 20.041], [-7.826, -13.378, 20.024], [-2.053, -16.923, 20.046], [-5.266, -11.668, 19.993], [0.429, -15.15, 20.043], [-2.587, -9.801, 20.112], [-6.178, -15.965, 20.235], [-2.822, -21.123, 20.11], [-3.594, -14.256, 20.232], [-0.23, -19.378, 19.968], [-8.726, -17.717, 20.22], [-5.43, -22.901, 20.198], [-5.012, -15.189, 22.982], [-1.849, -20.478, 22.982], [-2.427, -13.426, 22.982], [0.735, -18.715, 22.982], [-7.596, -16.952, 22.982], [-4.433, -22.242, 22.982], [-2.784, -17.393, 22.982], [-5.947, -12.103, 22.982], [-0.2, -15.63, 22.982], [-3.363, -10.34, 22.982], [-5.368, -19.156, 22.982], [-8.531, -13.866, 22.982], [-4.722, -18.715, 25.916], [-7.885, -13.426, 25.916], [-2.138, -16.952, 25.916], [-5.301, -11.662, 25.916], [0.446, -15.189, 25.916], [-2.717, -9.899, 25.916], [-5.657, -15.63, 25.916], [-2.495, -20.919, 25.916], [-3.073, -13.866, 25.916], [0.09, -19.156, 25.916], [-8.242, -17.393, 25.916], [-5.079, -22.682, 25.916]]}, "notes_on_the_results": {"warnings": ["The ceramic's top, from which the height is taken, is at its highest O, and 0.25 Å above the bare face's. Of the atoms in its outer 1 Å, 1 of 9 O has risen by 0.34 Å, 2 of 12 Ga have risen by 0.16 to 0.32 Å, 1 of 9 O has sunk by 0.10 Å and 1 of 12 Ga has sunk by 0.11 Å. The rest have kept their heights within 0.1 Å."]}, "run_times": ["search of a film's placings with PET-MAD (168 atoms): 220 s on 16 vCPUs (AMD EPYC).", "r²SCAN+rVV10 relaxation of a slab, 5 runs (48 to 168 atoms): 74 to 1,234 s each on 16 vCPUs (AMD EPYC, Intel Xeon).", "r²SCAN+rVV10 levels of a slab (168 atoms): 237 s on 16 vCPUs (Intel Xeon)."]}